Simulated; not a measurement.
{"formula": "La6GeSe3S2", "space_group": "C2/m", "property": "plasma frequency and Fermi velocity", "method": {"name": "r²SCAN+rVV10", "program": "The DFT code and BoltzTraP2 26.3.1", "known_error": "In our tests on 28 metals, its plasma frequencies missed the measured ones by 13% in the median and were mostly too high, most of all in the magnets Fe and FeSn, at 1.7 and 2.6 times the measured."}, "notes": ["BoltzTraP2 interpolated the bands from 10112 irreducible k-points. The sums over the Fermi surface are at 300 K, without spin–orbit coupling. The plasma frequency is Drude's, unscreened. All electrons are taken to have one mean free path λ, which isn't calculated. Correlations that make electrons heavier are left out."], "values": {"plasma_frequency_eV": 3.3, "rms_fermi_velocity_1e5_m_per_s": 5.18, "resistivity_times_mean_free_path_1e-16_ohm_m2": 24.8, "lowest_plasma_frequency_eV": 2.95, "highest_plasma_frequency_eV": 3.63, "resistivity_times_mean_free_path_along_best_axis_1e-16_ohm_m2": 20.9, "resistivity_times_mean_free_path_along_worst_axis_1e-16_ohm_m2": 29.6}, "structure": {"cell": {"a": 18.686, "b": 4.274, "c": 8.559, "beta": 103.81}, "sites": [["La", "4i", 0.1644, 0, 0.0914], ["La", "4i", 0.1701, 0, 0.5749], ["La", "4i", 0.4968, 0, 0.7541], ["Ge", "2a", 0, 0, 0], ["Se", "2c", 0, 0, 0.5], ["Se", "4i", 0.3336, 0, 0.1684], ["S", "4i", 0.3324, 0, 0.6654]], "relaxed_in": "r²SCAN+rVV10", "starting_structure": "a calculated one from the Alexandria database"}, "ground_state": {"method": "r²SCAN+rVV10", "program": "dft", "energy_above_hull_meV_per_atom": 20, "magnetic_order": "none"}, "notes_on_the_results": {"notes": ["The plasma frequency is 3.63 eV along b, 3.27 at 21° from [101] and 2.95 at 21° from [10−1], with a root mean square of 3.30. On their own k-mesh, these sums have 0.43 states per eV and atom at the Fermi level.", "The resistivity times λ is 20.9 × 10⁻¹⁶ Ω m² along b, 25.5 at 14° from [101] and 29.6 at 27° from [10−1], with a harmonic mean of 24.8."]}, "run_times": {"this_property": ["r²SCAN+rVV10 single point with band energies, 19 runs (12 atoms, 135 k-points): from 15 s (bands at 69 k-points) to 95 s (bands at 1,444 k-points) on 16 vCPUs (AMD EPYC), summing to 18 min.", "BoltzTraP2, band interpolation and Boltzmann transport, 4 runs (12 atoms): from 4 s (5 bands, 69 irreducible k-points) to 11 s (6 bands, 1,217 irreducible k-points) on 4 vCPUs (AMD EPYC), summing to 25 s.", "BoltzTraP2, band interpolation and Boltzmann transport, 2 runs (12 atoms, 6 bands): 51 s (3,554 irreducible k-points) and 4.6 min (10,112 irreducible k-points) on 32 vCPUs (AMD EPYC).", "Together these used 7.8 vCPU-hours."]}}